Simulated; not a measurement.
{"formula": "CuAg6Au12", "space_group": "R-3", "property": "electric field gradients and quadrupole couplings", "method": {"name": "r²SCAN", "program": "dft", "known_error": "These runs use's own PAW data, which differ from the ground state's."}, "notes": ["The gradients are for atoms at rest. Vzz is the tensor's principal value of largest size. A coupling is the size of eQVzz/h, for the isotope's tabulated quadrupole moment Q (Stone, IAEA, INDC(NDS)-0833, 2021). A site's number counts its element's sites in the structure's order.", "Spin–orbit coupling is left out, which can move the gradients at and beside Au. In our tests it moved some heavy elements' by next to nothing, and Bi's in Bi₂Se₃ by over half."], "caution": "Some of these results are doubtful; see the notes after them.", "values": {"sites": {"Cu": {"Vzz_1e21_V_per_m2": 1.77, "asymmetry": 0.0, "isotope": "63Cu", "quadrupole_coupling_size_MHz": 9.42, "highest_NQR_line_MHz": 4.71}, "Ag": {"Vzz_1e21_V_per_m2": 1.38, "asymmetry": 0.76}, "Au1": {"Vzz_1e21_V_per_m2": 4.26, "asymmetry": 0.51, "Vzz_axis": "at 21° to its shortest bond (to Ag)", "isotope": "197Au", "quadrupole_coupling_size_MHz": 56.3, "highest_NQR_line_MHz": 29.3}, "Au2": {"Vzz_1e21_V_per_m2": -6.56, "asymmetry": 0.29, "Vzz_axis": "at 31° to its shortest bond (to Au)", "isotope": "197Au", "quadrupole_coupling_size_MHz": 86.7, "highest_NQR_line_MHz": 43.9}}}, "structure": {"cell": {"a": 12.562, "c": 7.152}, "sites": [["Cu", "3a", 0, 0, 0], ["Ag", "18f", 0.0178, 0.139, 0.6668], ["Au", "18f", 0.0346, 0.2809, 0.3313], ["Au", "18f", 0.0762, 0.5625, 0.668]], "relaxed_in": "r²SCAN", "starting_structure": "a calculated one from the Alexandria database"}, "ground_state": {"method": "r²SCAN", "program": "dft", "energy_above_hull_meV_per_atom": 33, "magnetic_order": "none"}, "notes_on_the_results": {"notes": ["At Au1, a coarser mesh of k-points changes the gradient by 11%.", "At Au2, a coarser mesh of k-points changes the gradient by 7%.", "By Löwdin's projections in the DFT code, Au1's d orbitals hold 9.79 electrons, and dxy + dx²−y² − (dxz + dyz)/2 − dz² is −0.01, with z along the axis of Vzz; Au2's d orbitals hold 9.78 electrons, and dxy + dx²−y² − (dxz + dyz)/2 − dz² is +0.01, with z along the axis of Vzz. These counts move charge from anions to cations, so they compare only between sites with like neighbours, and to about 0.03 electron. A positive imbalance makes Vzz more positive, but uneven p orbitals, which aren't counted, often outweigh it.", "The gradient at Au1 and Au2 is less sure than the known error says. Those of linear gold(I) were 11 to 38% too small, and those of square-planar gold(III) up to 1.9 mm/s off, most of all where the measured one is near zero.", "At Cu and Ag, a coarser mesh of k-points may change the gradient by up to a quarter, or by 0.04 × 10²¹ V/m² where it is small."]}, "run_times": {"this_property": ["r²SCAN single point with electric field gradients (19 atoms, 640 k-points): 38 s on 16 vCPUs (Intel Xeon).", "r²SCAN single point with electric field gradients on a coarser k-mesh as a check (19 atoms, 7×7×7 k-mesh): 1.8 min on 4 vCPUs (Intel Xeon).", "r²SCAN single point (19 atoms, 7×7×7 k-mesh): 26 s on 16 vCPUs (AMD EPYC).", "Together these used 24 vCPU-minutes."]}}